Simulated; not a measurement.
{"formula": "V2W6Al", "space_group": "C2/m", "property": "orbital make-up of the electronic states", "method": {"name": "r²SCAN, with Löwdin's projections of the states", "program": "our DFT code", "known_error": "In our tests on 61 crystals, our DFT code and VASP agreed within 0.05 eV on a centre and 1 point on a share nine times in ten, but another choice of orbitals often changes a share by 10 to 60% of itself, and typically moves a centre by 0.1 eV, or by 0.3 for an early metal's d and 0.7 for a metal's p."}, "notes": ["Our DFT code projects the states on free atoms' orbitals, made orthogonal by Löwdin's method, and our own script averages over energy, so counts and shares are approximate.", "A shell's centre is the mean energy of the middle 80% of its filled states, over all its element's atoms, and its marks are the means around their 10% and 90% points. Its count includes its share of the bonds, so a formally empty shell has one too.", "Energies are from the Fermi level, and states are counted down to −17 eV. A shell may have gaps between its marks, so its centre is a mean and needn't be a level. Weight in a distant band can pull a mark far out, and the centre too.", "Densities of states are of both spins, and are converged to about 5%, except beside narrow peaks and in dips. Those at the Fermi level are averaged over about 0.1 eV, so beside a steep edge they take in its tail.", "The rest of the states lies in shells that aren't named, such as most elements' outer s, or in no orbital, as between the atoms. Most metals' empty p shells aren't projected on, so their neighbours' counts and shares take in part of that weight.", "These states are calculated without spin–orbit coupling, which would split W 5d."], "values": {"filled_shells": {"V 3d": {"electrons_per_atom": 3.9, "centre_eV": -1.64, "lower_mark_eV": -4.0, "upper_mark_eV": -0.3}, "W 5d": {"electrons_per_atom": 5.0, "centre_eV": -2.65, "lower_mark_eV": -4.8, "upper_mark_eV": -0.8}, "Al 3p": {"electrons_per_atom": 2.5, "centre_eV": -3.3, "lower_mark_eV": -6.1, "upper_mark_eV": -0.7}}, "states_at_the_fermi_level_per_eV_per_atom": 0.67, "mean_states_per_eV_per_atom_in_ranges_from_the_fermi_level": {"−1.5 to 0 eV": 0.96, "−0.3 to 0 eV": 0.81, "0 to 0.3 eV": 0.65, "0 to 1.5 eV": 0.49}, "shares_at_the_fermi_level_percent": {"W 5d": 47, "V 3d": 36, "Al 3p": 5, "the rest": 12}, "states_at_the_fermi_level_per_eV_per_atom_of_its_element": {"V 3d": 1.1, "W 5d": 0.48, "Al 3p": 0.3}}, "structure": {"cell": {"a": 12.951, "b": 4.414, "c": 5.142, "beta": 111.2}, "sites": [["V", "4i", 0.1104, 0, 0.5721], ["W", "4i", 0.2221, 0, 0.1129], ["W", "4i", 0.3348, 0, 0.6681], ["W", "4i", 0.4439, 0, 0.2274], ["Al", "2a", 0, 0, 0]], "relaxed_in": "r²SCAN", "starting_structure": "a calculated one from the Alexandria database"}, "ground_state": {"method": "r²SCAN", "program": "our DFT code", "energy_above_hull_meV_per_atom": 89, "magnetic_order": "none"}, "notes_on_the_results": {"notes": ["Within 1.5 eV of the Fermi level the density of states, per eV and atom and averaged over about 0.1 eV, is highest (1.28) at −1.20 eV. Within 1.5 eV of the Fermi level it is lowest (0.25) at +0.60 eV."]}, "run_times": {"this_property": ["Our DFT code, r²SCAN single point with density of states (9 atoms, 648 k-points, 3,584-point k-mesh for the density of states): 74 s on 16 vCPUs (Intel Xeon)."]}}